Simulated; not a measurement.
{"formula": "BaCaAl", "space_group": "I4mm", "property": "magnetic moments under pressure", "method": {"name": "r²SCAN, from cells of slightly less and more volume with the shape and atoms relaxed, at 0 K", "program": "dft", "known_error": "In our tests of r²SCAN on three strongly magnetic metals, the net moment's fall with pressure was within 12% of the measured one in two of them, but three times too small in YFe₂, and in 29 crystals whose d ln m/d ln V was 1 or more, another meta-GGA found no magnetic order in half, and typically differed by a factor of two in the rest."}, "caution": "The crystal's structure or ground state is in some doubt; see the notes after the results.", "structure": {"cell": {"a": 3.94, "c": 14.602}, "sites": [["Ba", "2a", 0, 0, 0], ["Ca", "2a", 0, 0, 0.2636], ["Al", "2a", 0, 0, 0.6531]], "relaxed_in": "r²SCAN", "starting_structure": "a calculated one from the Alexandria database"}, "values": {"log_moment_slope_with_log_volume": 0.84, "hydrostatic_bulk_modulus_GPa": 19.6}, "ground_state": {"method": "r²SCAN", "program": "dft", "energy_above_hull_meV_per_atom": 75, "magnetic_order": "antiferromagnetic"}, "notes_on_the_results": {"notes": ["With 2% less and more volume (steps of 0.02 in ln V), and the shape and atoms relaxed, in the same magnetic order, the pressure changes by +0.41 and −0.38 GPa, which is a bulk modulus of 19.6 GPa. Each 1% of volume changes a by 0.28% and c by 0.44%.", "The integral of the spin density's size, which is 0.23 μB per atom, changes by −1.72% when squeezed and by +1.64% when stretched, so d ln m/d ln V is 0.84.", "The remaining notes are on the crystal's structure and ground state.", "Only some starts reach its moments, and DFT often gives such a metal moments that the real one lacks, so this one's may not be real."]}, "run_times": {"this_property": ["r²SCAN relaxation in a fixed cell, 8 runs (6 atoms, 400 k-points, spin-polarised): from 27 s (1 step) to 58 s (3 steps) on 16 vCPUs (Intel Xeon), summing to 5.0 min."]}}